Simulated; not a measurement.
{"formula": "C24H26Co", "space_group": "P-1", "property": "effective masses", "method": {"name": "r²SCAN+rVV10 without spin–orbit coupling or phonons, as the bare bands' conductivity masses, averaged over each edge's carriers at 300 K", "program": "The DFT code and BoltzTraP2 26.3.1"}, "notes": ["A carrier's mass is the harmonic mean over directions.", "The distance to the next band is the least at one k-point, among the states within 0.1 eV of the edge.", "A density-of-states mass is that of one band with both spins which would hold as many carriers.", "The moments are held in their order, which a real crystal may have lost at 300 K. Another order, even of nearly the same energy, can halve or double a heavy mass.", "Coordinates of k are in the reciprocal axes of the conventional cell.", "The remaining notes are on the crystal's structure and ground state.", "Without a U, the gap in r²SCAN+rVV10 of a compound with moments on an open d shell can be several times too narrow.", "r²SCAN+rVV10 can choose the wrong magnetic order, or give one to a crystal that really has none."], "caution": "Some of these results are doubtful; see the notes after them.", "structure": {"cell": {"a": 7.341, "b": 7.69, "c": 8.722, "alpha": 82.96, "beta": 69.84, "gamma": 85.72}, "sites": [["Co", "1a", 0, 0, 0], ["C", "2i", 0.0346, 0.7436, 0.3194], ["C", "2i", 0.0426, 0.281, 0.932], ["C", "2i", 0.0431, 0.7729, 0.8941], ["C", "2i", 0.0813, 0.7746, 0.1477], ["C", "2i", 0.1345, 0.3442, 0.5939], ["C", "2i", 0.1645, 0.8038, 0.4005], ["C", "2i", 0.2176, 0.364, 0.8398], ["C", "2i", 0.2249, 0.8492, 0.865], ["C", "2i", 0.2399, 0.8647, 0.0216], ["C", "2i", 0.2577, 0.3956, 0.6719], ["C", "2i", 0.3501, 0.4134, 0.923], ["C", "2i", 0.3685, 0.9104, 0.7025], ["H", "2i", 0.0138, 0.2538, 0.1992], ["H", "2i", 0.118, 0.7561, 0.5305], ["H", "2i", 0.1658, 0.9474, 0.3895], ["H", "2i", 0.172, 0.3754, 0.462], ["H", "2i", 0.2758, 0.5001, 0.0178], ["H", "2i", 0.3152, 0.7575, 0.3443], ["H", "2i", 0.2968, 0.975, 0.619], ["H", "2i", 0.3582, 0.9231, 0.0415], ["H", "2i", 0.3882, 0.4642, 0.5986], ["H", "2i", 0.4022, 0.2975, 0.9844], ["H", "2i", 0.4649, 0.0041, 0.7161], ["H", "2i", 0.4767, 0.48, 0.8359], ["H", "2i", 0.4582, 0.8005, 0.6437]], "relaxed_in": "r²SCAN+rVV10", "starting_structure": "a measured one from the Crystallography Open Database"}, "values": {"electron_mass_mₑ": 6.1, "electron_masses_by_direction_mₑ": {"at 4° from b": 3.2, "at 4° from [10−1]": 7.2, "at 16° from [101]": 24}, "electron_density_of_states_mass_mₑ": 4.5, "effective_density_of_conduction_states_at_300_K_per_cm3": 2.4e+20, "conduction_bottom_at": "zone-boundary point k = (0, 0.5, 0)", "distance_to_the_next_conduction_band_of_its_spin_eV": 0.44, "distance_to_the_conduction_bottom_of_the_other_spin_eV": 0.05, "hole_mass_mₑ": 7.2, "hole_masses_by_direction_mₑ": {"at 7° from [10−1]": 3.6, "at 13° from [1−11]": 9.4, "at 22° from [110]": 26}, "hole_density_of_states_mass_mₑ": 4.5, "effective_density_of_valence_states_at_300_K_per_cm3": 2.4e+20, "valence_top_at": "near k = (0.03, 0.12, −0.47)", "distance_to_the_next_valence_band_of_its_spin_eV": 1.05, "distance_to_the_valence_top_of_the_other_spin_eV": 0.69}, "ground_state": {"method": "r²SCAN+rVV10", "program": "dft", "energy_above_hull_meV_per_atom": 123, "magnetic_order": "ferromagnetic", "kind_of_order_is_decided_in_this_method": false}, "notes_on_the_results": {"notes": ["HSE06 puts the conduction bottom at zone-boundary point k = (0.5, 0.5, 0.5), so the electrons' masses may differ from these.", "The gap of these bands, 1.36 eV, is well under HSE06's, 2.61, but HSE06 can overstate the gaps of such compounds, so either may be the nearer.", "The remaining notes are on the crystal's structure and ground state.", "Its volume ends 5% smaller than in the measured structure from which it began. The calculation leaves out thermal and zero-point expansion.", "The magnetic order is undecided, since the lowest states are too close to rank with confidence. The spins lie 7.3 Å or more apart and hardly couple, so they would be paramagnetic at all but the lowest temperatures.", "The gap depends on the order: in r²SCAN+rVV10 and on the same k-points, another state, with opposed spins and no net moment, has a gap that is 0.08 eV wider."], "on_the_method": {"known_error": "We have no test on magnets or on crystals of molecules or on bands as narrow as its electrons' and holes', whose masses depend strongly on the functional, and whose real carriers often hop as small polarons."}}, "run_times": {"this_property": ["r²SCAN+rVV10 single point with band energies, 5 runs (51 atoms, 96 k-points, spin-polarised): from 29 s (bands at 1 k-point) to 70 s (bands at 320 k-points) on 16 vCPUs (AMD EPYC), summing to 4.2 min.", "BoltzTraP2, band interpolation and Boltzmann transport (51 atoms, 3 bands, 327 irreducible k-points): 3 s on 4 vCPUs (AMD EPYC).", "Together these used 68 vCPU-minutes."]}}